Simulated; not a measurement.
{"fragment": "SiH2Cl", "formula": "SiH2Cl", "covered_by": "CH3CH(CH3)O*, 6 in the cell, or 4.4 a nm²", "face": "C54-TiSi₂(111)", "about": "Part of a network of reactions for the thermal atomic layer deposition of TiSi2 on itself. The slab was cut from the crystal at rev-vdW-DF2's lattice (a = 4.805, b = 8.267, c = 8.541 Å), and is 6.9 Å thick, with its lowest 42% of atoms held and Si outermost. In rev-vdW-DF2 it had the lowest surface energy of 26 endings of 9 low-index faces that aren't polar, each in its smallest cell, at chemical potentials midway between those of the film's equilibria with its two neighbouring solids. In rev-vdW-DF2's tests of this slab with Cl, CO and an adatom, a finer k-mesh than the energies' moved an energy of adsorption by up to 0.01 eV (1.1%), a wider cell (where the site was the same) by 0.006 eV (0.5%), and more held layers by 0.04 eV (3.5%), where the percentages are of those energies' mean size. The film is taken to be this form of the crystal, though it may grow in another, or be amorphous.", "method": "Plane-wave PAW DFT in our DFT code. rev-vdW-DF2 made the structures and vibrations, from starts that learned potentials proposed, and r²SCAN+rVV10, optB88-vdW and RPBE are single points on those structures. optB88-vdW is close kin to rev-vdW-DF2, so their agreement shows little. RPBE has no dispersion, so it binds large fragments too weakly, to the slab and to each other. A star marks what is adsorbed. Energies are electronic, with no zero-point energy unless they say so. PET-MAD ran with D3 dispersion. The slab is Ti24Si48, with its lowest 30 atoms held, in a cell of 1.36 nm² by 25 Å, with a dipole correction. Its k-mesh is 2×2 shifted for structures and 3×3 for energies, which are extrapolated from a Gaussian smearing of 0.2 eV. Each energy had a search for lower electronic states. rev-vdW-DF2's also tested for a magnet, and the other methods have spin only where it found one. In a bond or a structure the slab's atoms are marked (s) and the layer's (l), and z is from the slab's highest atom under the layer alone. Atoms count as bonded within 1.22 times the sum of their covalent radii plus 0.1 Å, and hollows of different stacking aren't told apart. Wavenumbers are with the slab held still, so by the reduced mass the stretch of a bond to one of its atoms is too low, by up to about half where that atom is much the lighter. The layer is held still too, so the stretch of a heavy atom's bond to one of its light atoms can be several times too low. The layer's copies are spectators, and whatever the equation names is added to them. Every structure has that same count, which stay whole on the slab but are arranged anew, and its energy is taken against the layer alone, as its own search arranged it, which needn't be the lowest way. What is added can squeeze the spectators into the rest of a small cell, which can cost more than on a wide face at this coverage. Only a metal atom that is added, bare or in a complex, may bond to spectators, and not if one of its ligands is their like. Any other bond to one counts as another species, and so as another step. Whether such a layer would form, or last at a process's temperature, isn't tested here.", "the_layer_alone_in_rev-vdW-DF2": {"copies_by_their_bonds": {"O to 1 Si": 3, "O to 1 Si and 1 Ti": 3}, "it_rebuilds_the_face": "It moves atoms of the slab by up to about 1.1 Å."}, "known_errors": ["Against 9 binding energies of H, O and small molecules on Ru, Rh and Ir, derived from measurements, the mean absolute error was 0.33 eV (29% of the mean size) in rev-vdW-DF2, 0.49 (43%) in r²SCAN+rVV10, 0.33 (29%) in optB88-vdW and 0.29 (25%) in RPBE. In rev-vdW-DF2, all of them were too strong. RPBE's error is mostly that of NH₃ and two alkanes, which it binds too weakly or not at all. In rev-vdW-DF2, 7 differences between them of over 0.2 eV (0.61 on average) were 25% off, and 100% had the right sign. So rev-vdW-DF2 missed our pass mark (0.2 eV and 25%, with differences under 50% off and 85% right in sign). Trends between faces are barely tested. No measured case had a halogen, a precursor or a large ligand, or was on Mo or a compound.", "That check is of clean faces. Among spectators only two values were checked, water's binding among O on Ru and CO's barrier to burning among O on Rh (with 0.44 of a layer, against the measured 0.5), and the mean absolute error was 0.18 eV (20% of the mean size) in rev-vdW-DF2, 0.33 (37%) in r²SCAN+rVV10, 0.18 (21%) in optB88-vdW and 0.27 (30%) in RPBE. These are too few for a pass.", "A lower arrangement may exist. A fragment that is no step's reactant has seldom had such a start.", "Of 161 random states and tops on covered faces, a search twice as long from another seed found one lower by over 0.1 eV for 29 (18%), by 1.12 eV at most, and only a higher one for 25. It found one for 1 of the 2 that had none.", "In 14 random cases with no spin in the narrower cells, VASP's r²SCAN+rVV10 gave the saddles' heights over their two ends within 0.008 eV of this program's on average (1.0% of their mean size), and 0.04 eV at worst."], "search": "The learned potential PET-MAD relaxed 68 starts, and then 32 changes to the lowest. Some were set aside, as it broke up (7 starts); a spectator rose out of contact with the slab (3 starts); one of the slab's atoms left its site (3 starts); it bonded to a spectator (1 start); two spectators came within bonding distance (1 start). Another learned potential relaxed the lowest again. DFT relaxed 6 of the proposed structures. The given state is from one that was taken from the path of a step.", "reaction": "SiH4(g) + HCl(g) → SiH2Cl* + 1.5 H2(g)", "its_energy_eV": {"covered": {"rev-vdW-DF2": -0.36, "r²SCAN+rVV10": -0.3, "optB88-vdW": -0.27, "RPBE": 1.04, "range": "1.40 eV, 284% of their mean size (0.09 eV without RPBE)", "signs": "differ, but only by RPBE's"}, "clean": {"rev-vdW-DF2": -1.35, "r²SCAN+rVV10": -1.34, "optB88-vdW": -1.35, "RPBE": -0.68}}, "rise_from_the_clean_face_eV": {"rev-vdW-DF2": 0.98, "r²SCAN+rVV10": 1.04, "optB88-vdW": 1.07, "RPBE": 1.73, "range": "0.75 eV, 62% of their mean size (0.09 eV without RPBE)", "signs": "agree"}, "in_rev-vdW-DF2": {"bonded": "Si to 3 Si and 3 Ti; H to 1 Ti; H to 2 Ti", "bonded_on_the_clean_face": "Si to 2 Si and 1 Ti", "bonds_to_the_slab_Å": {"Si1–Si(s)": [2.37, 2.85, 2.89], "Si1–Ti(s)": [2.49, 2.74, 3.15], "H2–Ti(s)": [1.8], "H3–Ti(s)": [1.92, 2.0]}, "own_bonds_Å": {"Si1–H2": 1.78, "Si1–H3": 1.86, "Si1–Cl4": 2.14}, "bader_charge_e": -0.94, "bader_charges_e": {"Si1": 0.81, "H2": -0.48, "H3": -0.52, "Cl4": -0.75}, "work_function_eV": {"the_layer_alone": 3.34, "with_it": 3.73}, "wavenumbers_cm-1": "98 139 178 211 294 445 531 573 733 879 1104 1526", "to_the_nearest_spectators_Å": ["Cl4–H(l) 2.50", "Cl4–H(l) 2.53", "H2–H(l) 2.62"], "structure_Å": "Si1 0.00 0.00 -0.24; H2 -1.26 -1.22 0.10; H3 1.66 0.57 -0.84; Cl4 0.84 -0.58 1.64; Si(s) -0.45 0.95 -2.89; Ti(s) 1.60 -0.56 -2.39; Ti(s) -1.45 -1.43 -1.67; Ti(s) 1.48 2.40 -1.64; Si(s) -2.43 0.96 -1.48; Si(s) -0.74 2.25 -0.13; H(l) 3.15 -1.24 2.36; H(l) 2.16 1.56 1.41; H(l) -3.23 0.12 1.19"}, "notes_on_the_results": {"doubts": ["SiH2Cl*, with the layer, moves an atom of the slab by about 1.58 Å, so it doesn't simply lie on the face as that was cut."]}, "run_times": ["a search for a fragment's layers with the learned potential PET-MAD (204 atoms): 7,792 s on 16 vCPUs (AMD EPYC).", "anneals by molecular dynamics, and relaxations with a learned potential, and not DFT (138 atoms): 134 s on one shared H100.", "relaxations with a learned potential, and not DFT, 2 runs (138 to 142 atoms): 2 to 3 s each on one shared H100.", "rev-vdW-DF2 relaxation of a slab in our DFT code, 11 runs (138 to 142 atoms): 188 to 338 s each on 16 vCPUs (AMD EPYC, Intel Xeon).", "rev-vdW-DF2 single point on a slab in our DFT code, with a search for lower electronic states, 3 runs (138 to 142 atoms): 53 to 401 s each on 16 vCPUs (AMD EPYC).", "a search for a fragment's poses with the learned potential PET-MAD (76 atoms): 168 s on 16 vCPUs (AMD EPYC).", "a search for a fragment's poses among spectators with the learned potential PET-MAD (142 atoms): 879 s on 16 vCPUs (Intel Xeon).", "r²SCAN+rVV10 single point on a slab in our DFT code, with a search for lower electronic states, 2 runs (138 to 142 atoms): 216 to 217 s each on 16 vCPUs (AMD EPYC).", "optB88-vdW single point on a slab in our DFT code, with a search for lower electronic states, 2 runs (138 to 142 atoms): 75 to 77 s each on 16 vCPUs (AMD EPYC, Intel Xeon).", "RPBE single point on a slab in our DFT code, with a search for lower electronic states, 2 runs (138 to 142 atoms): 41 to 62 s each on 16 vCPUs (AMD EPYC).", "rev-vdW-DF2 force constants of an adsorbate by finite differences in our DFT code (142 atoms): 423 s on 16 vCPUs (Intel Xeon)."]}